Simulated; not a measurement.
{"formula": "La3Y5Se8", "space_group": "R-3m", "property": "optical response and colour of a metal", "method": {"name": "r²SCAN+rVV10", "program": "dft", "known_error": "In our tests on 21 metals, its reflectance near 633 nm missed the measured one by 4 percentage points in the median, but by 19 to 28 in copper, TiN and AuAl₂, and in an earlier test by 38 in VN."}, "notes": ["The spectrum is that of independent particles, without local fields or spin–orbit coupling. The free electrons' damping isn't calculated, but taken as 0.1 eV. The transitions between bands are smeared by 0.1 eV, and their lifetimes, which would smooth peaks and dips, are left out.", "A reflectance is a flat surface's at normal incidence, and the colour is that of its mirror reflection in daylight. They and ε are means over polarisations. The film is free-standing and has that mean ε, and the sunlight is AM1.5G. The sphere is far smaller than the wavelength, and a value for a range is a mean over photon energy. The dip is the lowest clear local minimum from 390 to 750 nm, and its place is only rough.", "r²SCAN+rVV10 misplaces the f levels of La, so the transitions from or to them are unreliable.", "The lowest plasmon is taken as the first energy at which ε₁ rises through zero with an ε₂ under 2, or under 5 if that zero is sharp. The strongest peak of energy loss can lie far higher."], "values": {"unscreened_plasma_energy_of_free_electrons_eV": 5.44, "least_unscreened_plasma_energy_over_polarisations_eV": 5.35, "polarisation_of_plasmon_and_onset": "none, as they are those of the mean ε", "lowest_plasmon_eV": 2.71, "interband_onset_eV": null, "width_of_clear_window_above_plasmon_eV": 0.0, "reflectance_percent": {"450 nm": 17, "550 nm": 44, "633 nm": 60, "650 nm": 63}, "permittivity_at_633_nm": {"ε1": -3.7, "ε2": 3.0}, "dip_in_reflectance": {"wavelength_nm": 400, "reflectance_percent": 6}, "interband_ε2": {"0.5 eV": 14, "0.75 eV": 4.4, "1 eV": 2.6, "1.25 eV": 2.2, "1.5 eV": 2.1, "2 eV": 2.6, "3 eV": 1.3, "5 eV": 6.2}, "plasmonic_quality_−ε1/ε2_at_633_nm": 1.2, "colour_CIELAB": {"L*": 73, "a*": 1, "b*": 37, "C*": 37}, "sunlight_absorbed_by_an_opaque_piece_percent": 35, "daylight_through_a_10_nm_film_percent": 72, "width_of_hyperbolic_range_eV": 0.0, "absorption_of_a_small_sphere_in_water_um2_per_um3": {"400 to 700 nm": 48, "700 to 1350 nm": 8.9}, "mean_interband_ε2_from_800_to_2500_nm": 3.8}, "structure": {"cell": {"a": 8.256, "c": 20.535}, "sites": [["La", "9d", 0.5, 0, 0.5], ["Y", "3a", 0, 0, 0], ["Y", "3b", 0, 0, 0.5], ["Y", "9e", 0.5, 0, 0], ["Se", "6c", 0, 0, 0.2565], ["Se", "18h", 0.1625, 0.8375, 0.5876]], "relaxed_in": "r²SCAN+rVV10", "starting_structure": "a calculated one from the Alexandria database"}, "ground_state": {"method": "r²SCAN+rVV10", "program": "dft", "energy_above_hull_meV_per_atom": 9, "magnetic_order": "none"}, "notes_on_the_results": {"notes": ["The free electrons' plasma energy is 5.44 eV (5.3 across c and 5.6 along c). With the transitions between bands, the lowest plasmon lies at 2.71 eV, where the mean ε₁ rises through zero and ε₂, with the free electrons' part, is 1.9. By axis, the lowest plasmons are: 2.73 eV across c and 2.67 eV along c.", "Up to 8 eV, the mean ε₂ of the transitions between bands has local peaks of 2.8 at 2.2 eV and 8.5 at 6.1 eV. It is already over 1 at 0.3 eV, the lowest energy that is looked at, so no onset is given. It is over 1 at the plasmon, so no clear window, in which it would stay under 1, opens there.", "At 633 nm, depending on the polarisation, it reflects 58% across c and 63% along c, a contrast of 5 points.", "Between 0.5 and 5 eV, a small sphere of it in water absorbs with its most prominent peak at 2.00 eV, where its cross-section for each volume is 72 μm² per μm³ and ε is −3.3 + 2.5i. The sphere's plasmon needs ε₁ near −3.5 and a small ε₂.", "From 7.52 eV to 7.62 eV, ε₁ is negative for one polarisation and positive for another, and that is the widest of several such stretches. But to count as hyperbolic it has to be larger in size than ε₂ in both, and no such range is 0.05 eV wide. Within that stretch it comes nearest at 7.56 eV, where ε is 0.29 + 7.2i across c and −0.30 + 8.0i along c."]}, "run_times": {"this_property": ["r²SCAN+rVV10 single point with independent-particle optics (16 atoms, 196 k-points, 283 bands, k·p interpolation between the k-points): 81 s on 16 vCPUs (AMD EPYC)."]}}